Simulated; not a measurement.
{"formula": "MgCO3", "space_group": "R-3c", "property": "the electronic and static permittivities, Born charges and optical vibrations at Γ", "method": {"name": "the dielectric response, starting from the crystal as relaxed in r²SCAN+D4", "program": "our DFT code", "run_in": "r²SCAN+D4", "as_run": ["Our DFT code calculated the response to a field by perturbation theory in r²SCAN, and the vibrations at Γ from displacements in r²SCAN+D4, for the relaxed crystal."], "by_quantity": ["birefringence: r²SCAN, of the electrons alone, at long wavelengths; in size", "electronic permittivity: r²SCAN", "refractive index: r²SCAN, of the electrons alone, at long wavelengths"], "in_general": "Perturbation theory gives the electronic permittivity and, except in most magnets, the Born charges. Where it can't take the ground state's functional, another stands in. Harmonic vibrations give the ions' part. Against measurements, r²SCAN's electronic permittivity was typically 5% off (HSE06's 2%), at worst 31% high or 66% low, and the top frequency 3%. Across 120 crystals, r²SCAN's static permittivity was typically 4% off below 20, and 21% above. Our DFT code gives the electrons' response and force constants. A repeat uses VASP. Our own scripts take slopes where runs give only forces or Berry phases, impose symmetry and sum rules, find the modes, and apply Gonze and Lee's formulas."}, "notes": ["Our DFT code calculated the response to a field by perturbation theory in r²SCAN, and the vibrations at Γ from displacements in r²SCAN+D4, for the relaxed crystal."], "structure": {"cell": {"a": 4.629, "c": 14.881}, "sites": [["Mg", "6b", 0, 0, 0], ["C", "6a", 0, 0, 0.25], ["O", "18e", 0.2774, 0, 0.25]], "relaxed_in": "r²SCAN+D4", "starting_structure": "a measured one from the Crystallography Open Database"}, "values": {"electronic_permittivity": "2.67 (in r²SCAN)", "static_permittivity": 6.5, "refractive_index": "1.634 (in r²SCAN)", "birefringence": "0.177 (in r²SCAN)", "lowest_optical_vibration_at_Γ_in_cm⁻¹": 222, "highest_vibration_at_Γ_without_the_longitudinal_shift_in_cm⁻¹": 1462, "highest_vibration_at_Γ_with_the_longitudinal_shift_in_cm⁻¹": 1610}, "notes_on_the_results": {"notes": ["Electronic permittivity ε∞, with the ions held: 2.86 in the plane of a and b and 2.29 along c, with a mean of 2.67. Well below the gap and above the vibrations, the mean gives a refractive index of 1.634, and the birefringence is 0.177, with the lower index for a field along c.", "Born charges in e, as means over directions: Mg +2.22, C +2.23 (principal values +0.54, +3.07 and +3.07), O −1.48 (principal values −2.39, −1.23 and −0.83).", "Static permittivity, with the ions free and the cell held: 6.99 in the plane of a and b and 5.40 along c, with a mean of 6.46. Of the 3.79 that the ions add to the mean, 1.49 comes from the vibration at 374 cm⁻¹ (kinetic energy 58% Mg and 38% O), 0.65 from that at 237 cm⁻¹ (65% O and 33% Mg) and 0.53 from that at 231 cm⁻¹ (82% O and 17% Mg). The polar vibrations' mean frequency, weighted by what each adds and taken over inverse squares, is 318 cm⁻¹.", "Optical vibrations at Γ, without the longitudinal shift, run from 222 to 1462 cm⁻¹, and number 27. The lowest one's kinetic energy is 82% O and 18% C, and the highest one's 75% C and 25% O. With the field that a long polar wave brings, the highest frequency in any direction is 1610 cm⁻¹."]}, "run_times": {"this_calculation": ["Our DFT code, r²SCAN+D4 finite-difference Γ-point phonons with their ground state (10 atoms, 100 k-points): 40 s on 16 vCPUs (Intel Xeon).", "Our DFT code, r²SCAN DFPT permittivity and Born charges with their ground state (10 atoms, 100 k-points): 66 s on 4 vCPUs (Intel Xeon).", "Together these used 15 vCPU-minutes."]}}